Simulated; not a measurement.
{"material": "amorphous Fe₇₇B₂₃", "nominal_atomic_percent": {"B": 23.0, "Fe": 77.0}, "how_its_cells_were_made": "The learned potential PET-OMat-S 1.0 cooled 4 melts of about 100 atoms (starting temperature 2400 to 2600 K) at 66 to 72 K/ps, with its pressure corrected to DFT's, to 45% of their starting temperature, and then to 300 K in a few ps. VASP, in r²SCAN at one k-point, with collinear spin from a ferromagnetic start, then relaxed each glass's atoms and volume at 0 K. So fast a quench leaves more disorder than a real glass has, and the composition may really crystallise or unmix.", "cell": "Number 4 of 4. One cell's values scatter about the glass's.", "atoms_in_the_cell": {"B": 24, "Fe": 79}, "structure": {"method": "A learned potential's quench, relaxed in r²SCAN by VASP.", "cubic_cell_side_angstrom": 10.208, "positions_angstrom": {"B": [[4.03, 0.35, 1.94], [4.14, 7.57, 3.0], [7.6, 5.58, 6.93], [0.71, 9.38, 1.16], [5.3, 3.18, 4.56], [2.2, 3.4, 4.26], [6.3, 10.21, 3.95], [5.94, 0.83, 8.19], [9.47, 2.83, 7.72], [7.76, 8.37, 8.78], [0.16, 9.32, 5.91], [5.8, 3.7, 1.48], [8.37, 4.4, 4.12], [2.83, 3.62, 1.19], [1.46, 1.71, 4.36], [8.87, 9.88, 8.92], [3.88, 7.85, 7.3], [6.56, 2.32, 7.41], [9.19, 1.94, 2.43], [7.62, 0.41, 5.07], [1.71, 6.81, 5.59], [7.78, 8.95, 1.48], [9.17, 7.31, 3.9], [0.71, 0.88, 0.53]], "Fe": [[8.87, 4.03, 2.13], [6.01, 2.85, 9.52], [8.1, 1.61, 8.81], [7.77, 2.45, 4.04], [2.6, 6.19, 3.86], [0.79, 2.81, 1.15], [10.02, 0.57, 7.27], [0.7, 2.06, 9.04], [7.69, 3.93, 8.08], [6.71, 7.59, 0.3], [4.46, 4.57, 0.24], [2.39, 3.51, 7.4], [7.31, 2.25, 1.35], [4.47, 2.21, 1.12], [2.05, 10.18, 5.16], [6.05, 10.17, 1.74], [0.79, 9.61, 9.22], [9.49, 8.85, 2.62], [3.14, 2.63, 9.5], [6.46, 4.07, 5.96], [8.23, 6.67, 2.05], [8.24, 2.02, 6.3], [5.46, 6.13, 1.79], [9.98, 5.54, 3.84], [8.53, 8.75, 5.11], [2.54, 0.31, 0.56], [5.3, 6.46, 6.68], [0.7, 7.03, 2.24], [10.13, 5.58, 0.56], [4.27, 9.95, 6.75], [0.82, 8.15, 4.43], [8.67, 6.28, 8.85], [4.49, 2.18, 7.46], [9.16, 3.53, 9.87], [7.44, 10.05, 7.21], [9.73, 0.7, 4.69], [1.78, 8.49, 6.89], [1.31, 4.75, 5.5], [2.68, 6.06, 7.2], [7.43, 7.5, 7.0], [2.71, 1.91, 2.74], [6.55, 4.41, 3.23], [9.91, 6.65, 6.23], [7.61, 6.27, 4.9], [3.95, 4.48, 5.54], [5.43, 1.78, 3.17], [3.96, 6.72, 9.32], [0.75, 2.44, 6.2], [2.39, 0.88, 7.73], [3.48, 1.99, 5.2], [3.11, 8.96, 8.85], [4.33, 9.78, 3.88], [3.05, 6.17, 1.53], [9.5, 8.46, 7.65], [2.43, 8.9, 2.65], [5.58, 8.56, 8.39], [7.28, 4.87, 0.55], [4.36, 8.51, 1.05], [6.1, 8.76, 5.51], [5.86, 1.35, 5.61], [6.97, 9.96, 9.83], [4.57, 0.51, 9.65], [0.06, 3.08, 3.82], [3.54, 7.91, 5.18], [9.02, 0.52, 0.72], [4.05, 4.02, 2.98], [0.28, 4.64, 7.98], [1.91, 7.86, 0.38], [0.65, 0.67, 2.64], [9.08, 4.26, 6.01], [4.43, 4.49, 8.08], [2.05, 4.81, 9.67], [1.54, 4.52, 2.54], [5.22, 6.24, 4.28], [6.38, 8.14, 3.05], [8.01, 0.3, 2.99], [6.3, 5.82, 8.79], [9.3, 8.19, 0.13], [0.91, 6.92, 8.71]]}}, "density": {"method": "The volume that VASP's r²SCAN gave after the learned potential's quench.", "known_error": "Against 31 measured amorphous metals it was 3% high on average, and its root-mean-square error in a change was 9%.", "g_per_cm3": 7.29}}